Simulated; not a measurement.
{"formula": "Sm2O2Se", "space_group": "P-3m1", "property": "Seebeck coefficient against doping and temperature", "of": {"carriers": "electrons"}, "method": {"name": "Boltzmann equation at a constant relaxation time, on HSE06's bands without spin–orbit coupling, as our own script fitted them to its levels and r²SCAN's", "program": "Our DFT code and BoltzTraP2 26.3.1", "known_error": "In our only tests with gaps over 1 eV in r²SCAN, on three oxides and TiCoSb, whose gaps reach 2.2 eV, it fell short of all 14 measured coefficients, typically by a third. Those tests were with spin–orbit coupling."}, "notes": ["BoltzTraP2 interpolated the bands from 222 k-points that symmetry leaves distinct, and misses further points near the edges by about 2 meV.", "Each mass is that of one parabolic band with as many electrons and the same conductivity or Seebeck coefficient.", "The values without an axis are for grains of all orientations side by side.", "While one sign of carrier conducts, the coefficient depends on how the relaxation time changes with energy, and not on its length. The second set of values has scattering in proportion to the density of states, which in doped crystals missed measurements by more, nearly always falling short, and sometimes had the wrong sign.", "The highest power factor is sought among the dopings of 10¹⁷ to 10²¹ per cm³ that give the coefficient the carriers' own sign, and leave the Fermi level within 0.5 eV of the gap.", "Doping only moves the Fermi level in the static crystal's bands, which is crude at 10²¹ per cm³. Phonon drag and polarons are left out, and whether the crystal can be so doped or so heated isn't calculated.", "The remaining notes are on the crystal's structure and ground state.", "Sm is calculated as trivalent, with its 4f electrons held in the core, so their moment and levels are left out. Its PAW file is pslibrary's, regenerated with an added f projector that was set by agreement with VASP.", "Sm's empty 4f level may really lie below the conduction band, and narrow the gap.", "The gap in r²SCAN is usually too narrow, unless a real 4f level lies inside it."], "caution": "Some of these results are doubtful; see the notes after them.", "values": {"net_doping_per_cm3": [1e+18, 1e+19, 1e+20, 1e+21], "seebeck_coefficient_microvolt_per_K": {"300 K": [-485, -290, -118, -34], "600 K": [-577, -380, -192, -66], "900 K": [-635, -437, -245, -97]}, "seebeck_coefficient_with_scattering_by_density_of_states_microvolt_per_K": {"300 K": [-433, -241, -82, -7], "600 K": [-524, -327, -144, -18], "900 K": [-574, -377, -186, -34]}, "seebeck_coefficient_by_axis_microvolt_per_K": {"a": {"300 K": [-485, -289, -117, -33], "600 K": [-576, -379, -191, -64], "900 K": [-633, -435, -243, -93]}, "c": {"300 K": [-486, -291, -119, -37], "600 K": [-580, -382, -195, -72], "900 K": [-640, -442, -251, -107]}}, "conductivity_over_relaxation_time_1e18_per_ohm_m_s": {"300 K": [0.047, 0.47, 4.5, 38], "600 K": [0.045, 0.45, 4.4, 37], "900 K": [0.042, 0.42, 4.1, 35]}, "conductivity_over_relaxation_time_by_axis_1e18_per_ohm_m_s": {"a": {"300 K": [0.052, 0.51, 5.0, 40], "600 K": [0.049, 0.49, 4.8, 39], "900 K": [0.046, 0.46, 4.5, 37]}, "c": {"300 K": [0.038, 0.38, 3.7, 32], "600 K": [0.036, 0.36, 3.6, 32], "900 K": [0.035, 0.35, 3.4, 31]}}, "fermi_level_above_the_conduction_band_bottom_eV": {"300 K": [-0.08, -0.02, 0.07, 0.34], "600 K": [-0.22, -0.1, 0.04, 0.33], "900 K": [-0.38, -0.2, 0.0, 0.3]}, "conductivity_mass_in_electron_masses": {"300 K": [0.6, 0.6, 0.62, 0.75], "600 K": [0.63, 0.63, 0.65, 0.77], "900 K": [0.67, 0.67, 0.68, 0.81]}, "seebeck_mass_in_electron_masses": {"300 K": [0.94, 0.94, 0.95, 1.1], "600 K": [0.96, 0.96, 0.97, 1.1], "900 K": [1.0, 1.0, 1.0, 1.2]}, "highest_power_factor_over_relaxation_time_1e10_W_per_m_K2_s": {"300 K": 6.3, "600 K": 18, "900 K": 34}, "doping_at_that_power_factor_per_cm3": {"300 K": 7e+19, "600 K": 3e+20, "900 K": 6e+20}, "seebeck_coefficient_at_that_power_factor_microvolt_per_K": {"300 K": -137, "600 K": -129, "900 K": -120}, "gap_of_these_bands_eV": 3.12}, "structure": {"cell": {"a": 3.935, "c": 6.943}, "sites": [["Sm", "2d", "1/3", "2/3", 0.2895], ["O", "2d", "1/3", "2/3", 0.6254], ["Se", "1a", 0, 0, 0]], "relaxed_in": "r²SCAN", "starting_structure": "a measured one from the Crystallography Open Database"}, "ground_state": {"method": "r²SCAN", "program": "our DFT code", "energy_above_hull_meV_per_atom": 0, "magnetic_order_without_4f_moments": "none"}, "notes_on_the_results": {"notes": ["The bands are r²SCAN's, corrected by a fit to HSE06's own levels at 60 k-points. Near the edges the fit misses a point that is left out of it by about 1 meV, on average.", "The bands have a gap of 3.12 eV, against a gap of 2.50 eV in r²SCAN. The 4f electrons of Sm are held in the core. That leaves out their moments, which would scatter the carriers, and their levels, which may lie in the gap and trap them.", "Within 0.3 eV of their bottom, the conduction bands have minima at K (2 valleys) and at Γ (one valley, 0.29 eV higher). Valleys with a barrier of under 15 meV between them count as one.", "These bands leave out spin–orbit coupling, which our DFT code can't give with the PAW files that we made to hold 4f in the core. It would change the coefficient wherever it splits or moves a band's edge. In VASP's r²SCAN, the bands have a gap of 2.34 eV with it, and a gap of 2.49 eV without.", "The remaining notes are on the crystal's structure and ground state.", "Learned potentials relaxed some other structures of this formula and put them higher, and DFT didn't calculate them, so one may still be lower."]}, "run_times": {"this_property": ["Our DFT code, r²SCAN single point with band energies, 4 runs (5 atoms, 144 k-points): from 7 s (bands at 12 k-points) to 10 s (bands at 112 k-points) on 4 vCPUs (AMD EPYC), summing to 35 s.", "Gaussian-process model of a hybrid's correction to the bands, 3 runs: 1 to 2 s each on 4 vCPUs (AMD EPYC), summing to 5 s.", "Our DFT code, HSE06 single point with band energies, 2 runs (5 atoms, 75 k-points, light settings): 79 s (bands at 20 k-points) and 1.8 min (bands at 28 k-points) on 16 vCPUs (AMD EPYC).", "BoltzTraP2, band interpolation and Boltzmann transport (5 atoms, 4 bands, 222 irreducible k-points): 7 s on 4 vCPUs (AMD EPYC).", "BoltzTraP2, band interpolation and search for valleys (5 atoms, 4 bands, 222 irreducible k-points): 5 s on 4 vCPUs (AMD EPYC).", "Together these used 54 vCPU-minutes."]}}